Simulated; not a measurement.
{"conductor": "Cu (fcc)", "grain_boundary": "asymmetric 52.2° boundary (3 -4 0)/(2 -11 10) (Σ75)", "guest": "N", "series": ["N at the asymmetric 52.2° boundary (3 -4 0)/(2 -11 10) (Σ75) of Cu (fcc)", "2.09 guests per nm² at the asymmetric 52.2° boundary (3 -4 0)/(2 -11 10) (Σ75) of Cu (fcc)"], "method_of_the_energies": "Plane-wave PAW DFT in our DFT code, at 0 K, without vibrations or spin–orbit coupling. The periodic cell has 253 atoms, and two boundaries about 15 Å apart, which an inversion makes alike. r²SCAN relaxed its atoms (to 0.015 eV/Å, on a coarser mesh, and without the program's test for saddles) and its third vector. The energies are single points on a mesh of 20 k-points in the whole zone, in a single layer along the normal, with a Gaussian smearing of 0.15 eV extrapolated to none, and with the search for lower electronic states on. Those in PBEsol and RPBE are on r²SCAN's structures, scaled evenly to each method's own bulk volume. The plane waves fade out smoothly around 540 eV in r²SCAN, 510 eV in PBEsol and 510 eV in RPBE. The segregation energy is the mean cost of moving a guest to the boundary from the perfect crystal, so a negative one favours the boundary. In the perfect crystal the guest has the lowest of 3 forms that r²SCAN relaxed, in holes that a learned potential proposed or in an atom's place. That cell is fixed, and has 144 sites and 78 k-points. Any of the host's atoms that are gained or lost count at the bulk's energy. The clean boundary has the same cutoffs and k-points.", "method_of_the_resistance": "Landauer transmission at zero bias between two semi-infinite perfect crystals, from plane-wave PAW DFT in our DFT code, in r²SCAN, PBEsol and LAK (the meta-GGA of Lebeda, Aschebrock and Kümmel), all on one structure. The junction's potential comes from a slab of 380 atoms, with about 15 Å or more of each crystal, k-points that span 38 Å or more, a Gaussian smearing of 0.1 eV and no search for lower electronic states. Each crystal's potential comes from a bulk run of its own. The plane waves fade out smoothly around 540 eV in r²SCAN, 510 eV in PBEsol and 570 eV in LAK. The conductance per area, G, is averaged over the electrons' energies at 300 K, with the atoms at rest, and is summed over 62 inequivalent k-points in r²SCAN, on a fixed mesh of 12×10. With G₁ and G₂ the perfect crystals' ballistic conductances, the specific resistance is 1/G − (1/G₁ + 1/G₂)/2, a formula that takes the arriving electrons' directions to be randomised. 1 fΩ m² is 10⁻¹⁵ Ω m². The junction is one boundary of the periodic cell, cut midway to the next on each side, and not relaxed again. The program's second, refined self-consistent run was left out.", "structure_found_by": "The clean boundary is the lowest that r²SCAN relaxed after a search on learned potentials. Each of its repeats was given 2 guests. 2 independent searches, and one more from their best, made 3,015 trials on the learned NEP89 and PET-MAD-XS, many with annealing, that varied the guests' places and the host's atoms. The learned PET-MAD ranked the best, and another learned potential annealed the lowest again. r²SCAN relaxed 9 candidates, and this is the lowest that ended soundly, as the relaxation's mesh ranked them. No larger repeat was tried, and the search kept the boundary to a layer about 10 Å thick. The host could rebuild, so the added resistance includes any change of the host's own form, and the segregation energy any gain that the clean boundary's search had missed.", "tests": "For three lone O and C atoms at such boundaries in Ru and Cu, finer meshes at the boundary changed the segregation energy by at most 0.025 eV (2.5%). A finer sum over k-points, with 15 Å of each crystal in place of 11, changed the added resistance by at most 3% of itself. Thicker grains weren't tested with a guest. Without one, grains about 1.7 times as thick changed the resistance by 7% in MoSi2, by 4% in Cu and by under 2% in seven other conductors. On 15 ordered grain boundaries in 11 conductors, 25 Å of each crystal in the slab changed the resistance by at most 0.5%. As a second code, SIESTA with TBtrans repeated 21 of our smaller general boundaries and faults in PBEsol, on the same structures and by the same formula. Of those, 9 had guests, and all were drawn at random. Our DFT code's whole resistance differed from SIESTA's by a median 0.9%, and by at most 19%.", "lab_check": "We found no usable measurement of what a known amount of an impurity adds to a boundary's resistance. On elemental metals' clean boundaries this method missed its lab check, as in earlier studies, since real polycrystals resisted up to several times as much. These energies haven't been compared with measurements.", "geometry": {"chosen": "At random, from the boundaries with unlike planes on the two sides that fit a small periodic cell, are turned by over 15° and lie over 10° from a symmetric one, leaving out those near Σ3 to Σ11. It stands for a general boundary, but isn't a draw from a real film's.", "lower grain": {"plane": "(3 -4 0)", "along_x": "[4 3 1]"}, "upper grain": {"plane": "(2 -11 10)", "along_x": "[5 0 -1]"}, "disorientation_deg": 52.2, "that_smallest_equivalent_rotation's_axis_from_the_boundary's_normal_deg": 90, "sigma": 75, "largest_strain_of_either_grain_in_the_plane_percent": 0.0, "r²SCAN_lattice_constants_A": [3.576, 3.576, 3.576]}, "guests_per_nm2": 2.09, "segregation_energy_eV": {"r²SCAN": -0.79, "PBEsol": -0.78, "RPBE": -0.58}, "resistance": {"r²SCAN": {"specific_resistance_fOhm_m2": 0.408, "conductance_per_fOhm_m2": 0.7911, "perfect_crystal's_ballistic_conductance_per_fOhm_m2": 1.17, "percent_of_channels_reflected": 32.3, "percent_that_must_reflect_for_want_of_a_channel_at_the_same_wavevector_of_this_cell": 3.0, "change_in_the_resistance_on_every_other_k_point_percent": 0.0}, "PBEsol": {"specific_resistance_fOhm_m2": 0.402, "conductance_per_fOhm_m2": 0.7952, "perfect_crystal's_ballistic_conductance_per_fOhm_m2": 1.17, "percent_of_channels_reflected": 32.0, "percent_that_must_reflect_for_want_of_a_channel_at_the_same_wavevector_of_this_cell": 3.0, "change_in_the_resistance_on_every_other_k_point_percent": 0.0}, "LAK": {"specific_resistance_fOhm_m2": 0.417, "conductance_per_fOhm_m2": 0.7849, "perfect_crystal's_ballistic_conductance_per_fOhm_m2": 1.17, "percent_of_channels_reflected": 32.7, "percent_that_must_reflect_for_want_of_a_channel_at_the_same_wavevector_of_this_cell": 3.0, "change_in_the_resistance_on_every_other_k_point_percent": -0.2}}, "its_range_across_methods_as_percent_of_their_mean": 3.6, "resistivity_that_one_such_boundary_across_a_line_every_10_nm_would_add_uOhm_cm": {"r²SCAN": 4.08, "PBEsol": 4.02, "LAK": 4.17}, "the_clean_boundary": {"r²SCAN_energy_J_m2": 0.93, "specific_resistance_fOhm_m2": {"r²SCAN": 0.196, "PBEsol": 0.195, "LAK": 0.202}}, "added_resistance": {"fOhm_m2": {"r²SCAN": 0.212, "PBEsol": 0.207, "LAK": 0.215}, "as_percent_of_the_clean": {"r²SCAN": 108.2, "PBEsol": 106.0, "LAK": 106.5}, "agreement": "Every method has the resistance rise.", "fOhm_m2_on_every_other_k_point": {"r²SCAN": 0.209, "PBEsol": 0.204, "LAK": 0.213}}, "the_boundary": {"about": "In r²SCAN, against the perfect crystal with as many atoms. An atom is disturbed if its dozen or so nearest neighbours lie, as a root mean square, over 0.25 Å from their places on either side. Those counts, the distances and the holes are of the host's atoms alone. A guest's neighbours reach to 1.25 times its shortest bond to another element, allowing for the atoms' sizes.", "guests": [{"height_over_the_boundary's_plane_A": 0.2, "neighbours_A": [["Cu", 1.96], ["Cu", 1.99], ["Cu", 2.0], ["Cu", 2.01], ["Cu", 2.02], ["Cu", 2.11]], "Voronoi_volume_A3": 8.0, "Bader_charge_e": -1.23}, {"height_over_the_boundary's_plane_A": 0.0, "neighbours_A": [["Cu", 1.89], ["Cu", 1.93], ["Cu", 1.98], ["Cu", 2.0], ["Cu", 2.05], ["Cu", 2.1]], "Voronoi_volume_A3": 8.1, "Bader_charge_e": -1.23}], "the_guest_in_the_bulk": {"sort": "an added atom", "neighbours_A": [["Cu", 1.91], ["Cu", 1.91], ["Cu", 1.91], ["Cu", 1.91], ["Cu", 1.92], ["Cu", 1.92]], "Voronoi_volume_A3": 7.0, "Bader_charge_e": -1.26}, "with_the_guests": {"repeat's_area_A2": 95.9, "excess_volume_A3_per_A2": 0.33, "disturbed_atoms_per_nm2": 40.7, "thickness_of_their_layer_A": 6.1, "change_in_pairs_within_3.05_A_per_nm2": {"Cu–Cu": -11.5}, "shortest_distances_A": {"Cu–Cu": {"here": 2.3, "in_the_bulk": 2.53}}, "roomiest_hole's_distance_to_its_atoms_A": {"here": 1.99, "in_the_bulk": 1.79}}, "clean": {"repeat's_area_A2": 95.9, "excess_volume_A3_per_A2": 0.21, "disturbed_atoms_per_nm2": 38.6, "thickness_of_their_layer_A": 5.9, "change_in_pairs_within_3.05_A_per_nm2": {"Cu–Cu": -10.4}, "shortest_distances_A": {"Cu–Cu": {"here": 2.29, "in_the_bulk": 2.53}}, "roomiest_hole's_distance_to_its_atoms_A": {"here": 2.0, "in_the_bulk": 1.79}}}, "structure": {"repeat_in_the_plane_A": [[9.1162, 0.0, 0.0], [2.1037, 10.5187, 0.0]], "lower_crystal": {"fills_the_heights_below_A": -0.179, "vectors_A": [[0.7012, 3.5062, 0.0], [-8.415, 3.5062, 0.0], [-2.4544, 0.4909, 0.3576]], "atoms_A": [["Cu", 0.0, 0.0, 0.0]]}, "atoms_between_A": [["Cu", 0.694, 3.502, -0.012], ["Cu", 0.0, 0.0, 0.0], ["Cu", 1.41, 7.016, 0.012], ["Cu", 8.063, 7.503, 0.354], ["Cu", 6.658, 0.489, 0.37], ["Cu", 7.363, 3.999, 0.371], ["Cu", 5.61, 7.991, 0.703], ["Cu", 4.204, 0.978, 0.711], ["Cu", 4.911, 4.491, 0.72], ["Cu", 2.452, 4.982, 1.051], ["Cu", 1.752, 1.465, 1.054], ["Cu", 3.157, 8.486, 1.073], ["Cu", 8.402, 1.958, 1.426], ["Cu", 9.122, 5.481, 1.438], ["Cu", 9.815, 8.972, 1.444], ["Cu", 6.668, 5.965, 1.794], ["Cu", 5.961, 2.457, 1.8], ["Cu", 7.357, 9.455, 1.801], ["Cu", 4.206, 6.454, 2.127], ["Cu", 4.906, 9.94, 2.143], ["Cu", 3.515, 2.948, 2.145], ["Cu", 1.044, 3.432, 2.453], ["Cu", 2.444, 10.439, 2.489], ["Cu", 1.76, 6.952, 2.518], ["Cu", 8.42, 7.437, 2.856], ["Cu", 7.726, 3.952, 2.875], ["Cu", 6.987, 0.395, 2.885], ["Cu", 4.549, 0.9, 3.205], ["Cu", 5.95, 7.908, 3.216], ["Cu", 5.283, 4.439, 3.237], ["Cu", 2.803, 4.913, 3.524], ["Cu", 2.11, 1.386, 3.533], ["Cu", 3.501, 8.4, 3.589], ["Cu", 8.72, 1.877, 3.897], ["Cu", 9.495, 5.422, 3.942], ["Cu", 10.162, 8.901, 3.968], ["Cu", 6.321, 2.407, 4.277], ["Cu", 7.677, 9.338, 4.334], ["Cu", 7.046, 5.937, 4.339], ["Cu", 4.529, 6.362, 4.626], ["Cu", 3.902, 2.892, 4.658], ["Cu", 5.232, 9.855, 4.663], ["Cu", 1.364, 3.334, 4.868], ["Cu", 2.784, 10.371, 4.954], ["Cu", 2.114, 6.894, 5.083], ["Cu", 8.803, 7.362, 5.364], ["Cu", 8.091, 3.941, 5.388], ["Cu", 7.271, 0.272, 5.431], ["Cu", 4.88, 0.82, 5.643], ["Cu", 6.191, 7.804, 5.747], ["Cu", 5.715, 4.456, 5.795], ["Cu", 3.053, 4.769, 5.961], ["Cu", 2.493, 1.345, 6.005], ["Cu", 3.836, 8.341, 6.169], ["Cu", 8.987, 1.778, 6.329], ["Cu", 10.493, 8.885, 6.498], ["Cu", 9.825, 5.357, 6.509], ["Cu", 6.645, 2.321, 6.684], ["Cu", 7.94, 9.132, 6.892], ["Cu", 7.476, 6.123, 7.078], ["Cu", 4.586, 6.178, 7.1], ["Cu", 5.529, 9.872, 7.211], ["Cu", 1.538, 3.142, 7.236], ["Cu", 4.349, 3.041, 7.252], ["Cu", 3.182, 10.448, 7.373], ["Cu", 2.314, 6.906, 7.702], ["Cu", 8.262, 3.799, 7.84], ["Cu", 5.28, 0.718, 7.961], ["Cu", 7.748, 0.488, 8.165], ["N", 7.689, 7.751, 8.311], ["Cu", 2.805, 4.669, 8.392], ["Cu", 5.76, 7.743, 8.407], ["N", 1.884, 9.407, 8.476], ["Cu", 2.951, 1.544, 8.512], ["Cu", 5.996, 4.823, 8.55], ["Cu", 9.488, 8.188, 8.712], ["Cu", 9.665, 5.539, 9.033], ["Cu", 6.46, 2.495, 9.048], ["Cu", 3.631, 8.655, 9.159], ["Cu", 0.891, 3.104, 9.49], ["Cu", 4.111, 6.222, 9.591], ["Cu", 1.074, 0.678, 9.619], ["Cu", 7.266, 9.273, 9.691], ["Cu", 4.335, 3.544, 9.848], ["Cu", 7.524, 6.593, 9.904], ["Cu", 4.717, 1.139, 10.167], ["Cu", 7.859, 4.155, 10.267], ["Cu", 10.622, 9.657, 10.43], ["Cu", 1.931, 7.116, 10.437], ["Cu", 8.189, 1.68, 10.491], ["Cu", 2.287, 4.686, 10.782], ["Cu", 5.056, 10.163, 10.8], ["Cu", 5.459, 7.741, 10.915], ["Cu", 2.591, 2.15, 10.971], ["Cu", 5.771, 5.183, 11.136], ["Cu", 8.906, 8.162, 11.379], ["Cu", 6.496, 0.164, 11.424], ["Cu", 6.113, 2.708, 11.468], ["Cu", 9.266, 5.694, 11.59], ["Cu", 3.334, 8.701, 11.852], ["Cu", 9.611, 3.208, 11.908], ["Cu", 0.84, 0.685, 11.998], ["Cu", 3.698, 6.231, 12.081], ["Cu", 6.832, 9.251, 12.337], ["Cu", 4.002, 3.722, 12.344], ["Cu", 7.169, 6.723, 12.489], ["Cu", 4.353, 1.225, 12.516], ["Cu", 7.514, 4.245, 12.789], ["Cu", 10.325, 9.714, 12.893], ["Cu", 7.859, 1.729, 12.958], ["Cu", 1.569, 7.238, 12.962], ["Cu", 1.904, 4.756, 13.25], ["Cu", 4.722, 10.25, 13.384], ["Cu", 5.095, 7.765, 13.445], ["Cu", 2.245, 2.253, 13.448], ["Cu", 5.417, 5.263, 13.68], ["Cu", 8.564, 8.265, 13.909], ["Cu", 6.122, 0.258, 13.923], ["Cu", 5.762, 2.774, 13.923], ["Cu", 8.92, 5.78, 14.125], ["Cu", 9.253, 3.283, 14.38], ["Cu", 2.979, 8.783, 14.393], ["Cu", 0.5, 0.776, 14.449], ["Cu", 3.322, 6.293, 14.583], ["Cu", 3.653, 3.798, 14.852], ["Cu", 6.477, 9.308, 14.881], ["Cu", 4.006, 1.302, 14.957], ["Cu", 6.824, 6.797, 15.033]], "upper_crystal": {"fills_the_heights_above_A": 15.166, "vectors_A": [[9.1162, 0.0, 0.0], [2.1037, 10.5187, 0.0], [0.3506, -2.5011, 0.1192]], "atoms_A": [["Cu", 6.817, 6.807, 15.107]]}}, "run_times": ["search for the boundary's low forms, on the learned potentials NEP89, PET-MAD-XS and PET-MAD, 3 runs: 4,225 to 4,277 s each on 32 vCPUs (AMD EPYC).", "anneals by molecular dynamics, and relaxations with a learned potential, and not DFT (251 atoms): 667 s on one shared H100.", "r²SCAN relaxation of a form of the boundary, in our DFT code, 9 runs (251 to 255 atoms): 15 to 25 s each on one H100.", "r²SCAN single points of the grains' perfect crystals, in our DFT code, 2 runs (1 atoms): 8 to 14 s each on one H200.", "r²SCAN relaxation of the clean boundary, in our DFT code (249 atoms): 11 s on one H200.", "relaxations of the guest in the perfect crystal's holes, on the learned potential PET-MAD (145 atoms): 113 s on 32 vCPUs (AMD EPYC).", "r²SCAN relaxation of the guest in the perfect crystal, in our DFT code, 3 runs (144 to 145 atoms): 12 to 23 s each on one H200.", "r²SCAN single point of the perfect supercell, in our DFT code (144 atoms): 45 s on 16 vCPUs (AMD EPYC).", "r²SCAN single point of the guest in the perfect crystal, in our DFT code (145 atoms): 91 s on one H200.", "r²SCAN single point of the perfect supercell, in our DFT code (144 atoms): 127 s on one H200.", "PBEsol relaxation of the bulk, in our DFT code (1 atoms): 6 s on 16 vCPUs (AMD EPYC).", "PBEsol single point of the guest in the perfect crystal, in our DFT code (145 atoms): 57 s on one H200.", "PBEsol single point of the perfect supercell, in our DFT code (144 atoms): 35 s on one H200.", "RPBE relaxation of the bulk, in our DFT code (1 atoms): 6 s on 16 vCPUs (AMD EPYC).", "RPBE single point of the guest in the perfect crystal, in our DFT code (145 atoms): 77 s on one H200.", "RPBE single point of the perfect supercell, in our DFT code (144 atoms): 41 s on one H200.", "r²SCAN single point of the bicrystal with its guests, in our DFT code (253 atoms): 94 s on one H100.", "PBEsol single point of the bicrystal with its guests, in our DFT code (253 atoms): 64 s on one H100.", "PBEsol single points of the grains' perfect crystals, in our DFT code (1 atoms): 14 s on one H200.", "RPBE single point of the bicrystal with its guests, in our DFT code (253 atoms): 45 s on one H100.", "RPBE single points of the grains' perfect crystals, in our DFT code (1 atoms): 12 s on one H200.", "r²SCAN single point of the bicrystal, in our DFT code (249 atoms): 128 s on one H200.", "PBEsol single point of the bicrystal, in our DFT code (249 atoms): 43 s on one H200.", "RPBE single point of the bicrystal, in our DFT code (249 atoms): 45 s on one H200.", "r²SCAN transmission in our DFT code (380 atoms): 261 s on one H100.", "PBEsol transmission in our DFT code (380 atoms): 236 s on one H100.", "LAK transmission in our DFT code (380 atoms): 309 s on one H100.", "r²SCAN transmission in our DFT code (378 atoms): 236 s on one H200.", "PBEsol transmission in our DFT code (378 atoms): 226 s on one H200.", "LAK transmission in our DFT code (378 atoms): 264 s on one H200.", "r²SCAN relaxation of the boundary with its guests taken out again, in our DFT code (249 atoms): 14 s on one H100."]}